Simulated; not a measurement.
{"formula": "ZrIn3", "space_group": "I4/mmm", "property": "surface energy and work function", "of": {"face": "(1 0 1)", "termination": "half a plane of In, with In at 0.52 Å, In at 1.05 Å and Zr at 1.61 Å beneath it as cut"}, "method": {"name": "r²SCAN on a slab", "program": "dft", "known_error": "In our r²SCAN tests, work functions were 0.2 eV too low on average and up to 0.7 (37 faces of 16 crystals), and five elements' mean surface energies within 21% of measurement; compounds' are untested."}, "notes": ["The surface stress is rough: in our test on one face of a metal, it went from 0.8 to 1.9 N/m with the mesh and the thickness.", "The cut leaves half of one plane on each side, and a face that ends in a whole plane can have very different values.", "The cut breaks 23.6 In–In (3.06 to 3.24 Å) and 18.9 Zr–In (3.06 to 3.30 Å) bonds per nm², for the two new faces together.", "The slab is bare and stoichiometric. A learned potential (PET-OMat) chose its cut and starting positions, from which r²SCAN relaxed it. A reconstruction may have been missed, and no other thickness was tried."], "structure": {"cell": {"a": 4.321, "c": 19.09}, "sites": [["Zr", "4e", 0, 0, 0.1191], ["In", "4c", 0, 0.5, 0], ["In", "4d", 0, 0.5, 0.25], ["In", "4e", 0, 0, 0.3764]], "relaxed_in": "r²SCAN", "starting_structure": "a calculated one from the Materials Project", "slab": {"atoms": 48, "thickness_A": 12.6, "surface_cell": {"a": 4.32, "b": 19.57, "gamma": 90.0}}}, "values": {"surface_energy_J_per_m2": 1.08, "work_function_eV": 4.3, "tensile_surface_stress_averaged_over_directions_N_per_m": 2.3, "outer_atoms_move_out_from_slab_middle_A": {"In": 0.18}}, "ground_state": {"method": "r²SCAN", "program": "dft", "energy_above_hull_meV_per_atom": 0, "magnetic_order": "none"}, "notes_on_the_results": {"notes": ["Another cut of this face gives 1.08 J/m², as the mean of its two sides."]}, "run_times": {"this_property": ["The learned potential PET-OMat, first guess at the structure, which DFT may not use (8 atoms): 8 s on 4 vCPUs (AMD EPYC).", "The learned potential PET-OMat, screening and relaxations of candidate slabs, 3 runs (at most 112 atoms): from 27 s (1 face) to 2.7 min (14 faces) on 16 vCPUs, summing to 3.9 min.", "r²SCAN relaxation in a fixed cell, 4 runs (cell with vacuum): from 17 s (16 atoms, 81 k-points, 5 steps) to 84 s (48 atoms, 18 k-points, 6 steps) on 16 vCPUs (AMD EPYC), summing to 3.4 min.", "r²SCAN single point, 6 runs: from 16 s (16 atoms, 169 k-points, cell with vacuum) to 73 s (48 atoms, 39 k-points, cell with vacuum) on 16 vCPUs (AMD EPYC), summing to 4.3 min.", "r²SCAN single point, 2 runs (8 atoms): 48 s (1,183 k-points) and 94 s (1,248 k-points) on 4 vCPUs (AMD EPYC).", "Together these used 3.3 vCPU-hours.", "These runs were for 4 cuts of its faces together."]}}